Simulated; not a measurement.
{"title": "GeH₃SiH₃(g) → GeH₃* + SiH₃*, at whichever two nearby dimer atoms give the lowest path (bare Ge and bare Ge) on Ge(001)-2×1", "sort": "dissociative adsorption", "process": "epitaxy on Ge from the vapour, or its doping, pretreatment or contamination", "equation": "GeH₃SiH₃(g) → GeH₃* + SiH₃*", "surface": "Ge(001)-2×1: rows of dimers, eight to a cell. It is clean. The site is whichever two nearby dimer atoms give the lowest path (Ge and Ge), which are bare. In the equation, * marks a group on the surface.", "molecules": ["germylsilane"], "series": [{"series": "dissociative adsorption, as the reaction changes (crystal: Ge; face: (001)-2×1; cover of the other sites: none; at whichever two nearby dimer atoms give the lowest path (bare Ge and bare Ge))", "what_changes": "the reaction", "here": "GeH₃SiH₃(g) → GeH₃* + SiH₃*"}, {"series": "dissociative adsorption, as the crystal changes (reaction: GeH₃SiH₃(g) → GeH₃* + SiH₃*; face: (001)-2×1; cover of the other sites: none; site: whichever two nearby dimer atoms give the lowest path)", "what_changes": "the crystal", "here": "Ge, at whichever two nearby dimer atoms give the lowest path (bare Ge and bare Ge)"}], "method": {"slab": "The slab has 7 atomic layers, and was built at the bulk's r²SCAN+rVV10 lattice constants. Its lowest two layers are held, as is the underside's ending of H. The top's reconstruction and cover were chosen, and weren't tested against others. For this record DFT relaxed all but the 64 held atoms of the slab's 144 (Ge₁₁₂H₃₂), in a periodic cell of 16.00 by 16.00 Å at 90° (2.56 nm²) that is 27.5 Å high.", "dft": "Plane-wave PAW DFT in our DFT code, with a cutoff of 510 eV (around which the plane waves fade out), the single k-point (0.25, 0.25), Gaussian smearing of 0.02 eV and a dipole correction. Each gas is one molecule in a box, at the same cutoff. Structures were converged on r²SCAN+rVV10's own forces, to 0.03 eV/Å unless a doubt says otherwise, by our optimiser, in which a learned potential only chooses the next point. Each energy is then a single point with a search for lower electronic states, magnetic ones included. The values in HSE06-D3(BJ), rev-vdW-DF2 and RPBE are such single points on r²SCAN+rVV10's structures, and not those methods' own minima or saddles. RPBE has no dispersion term, so can put a state that dispersion binds, as it does a large adsorbed molecule, far too high.", "search": "Paths were searched with the potential PET-MAD (PET-MAD-S 1.6, learned from r²SCAN without spin), with D3(BJ) added. From 10 choices of reacting atoms it relaxed 112 poses with the bonds half made, tried to climb from 20 of them to saddles, and drove the bonds from 10 other starts, and found 3 paths, repeats included. The choices were of these sorts: the two halves go to the two atoms of one dimer; the two halves go to neighbouring atoms of two dimers in one row; the two halves go to facing atoms of two dimer rows; the two halves go to opposite ends of two neighbouring dimers. 2 of the lowest paths were then tried in DFT. The record gives one that runs downhill from the gas if there is one, and otherwise the lowest, preferring those without side reactions. Each saddle has a negative curvature in DFT, and was followed down on both sides. A lower path, or another reaction altogether, may exist. Any barrier between the gas and the path's start wasn't searched for in DFT.", "zero_point_terms": "They are harmonic, from the vibrations of 16 atoms at and around the reacting bonds, with all the others held. Each is for r²SCAN+rVV10's own states, and needn't suit a method whose value is between others.", "warnings": "The optimiser's points go through the program's interface for dynamics, which can warn of a trajectory's energy whenever the search jumps to an unrelated structure. A real change of electronic state at a given structure shows against its single point, and is then listed as a doubt."}, "known_errors": ["This sort of step missed our check against measurements. Against 3 measured activation energies of hydrides' and HCl's sticking on Si(001) and Ge(001), with zero-point terms added and the lowest of our mechanisms for each, r²SCAN+rVV10 was off by 0.33 eV on average (98% of their mean size), and too low in each. On the same structures the error was 0.26 eV (77%) in HSE06-D3(BJ), 0.21 eV (62%) in rev-vdW-DF2, 0.19 eV (57%) in RPBE. An apparent activation energy of sticking is only a rough measure of the saddle's energy from the gas.", "In 94 random steps of this kind, a second search with two to four times the tries found a path more than 0.1 eV lower, or one with no barrier, in 6, where barriers averaged 1.0 eV. Six slower ones hadn't ended, and neither search can find a mechanism that wasn't among its routes.", "On our structures, mostly of non-metals, VASP's single points repeated 133 of r²SCAN+rVV10's barriers to 0.008 eV on average (1% of their mean size), and 159 reaction energies to 0.012 eV (1%). A finer k-mesh moved such values by under 0.01 eV on average (under 1%), and by 0.17 eV at most.", "Energies are electronic ones, extrapolated to no smearing, with no zero-point, thermal or entropy terms and no spin–orbit coupling. They hold for this slab and coverage, and the slab's size wasn't varied for this case."], "reacting_bonds": {"site_and_mechanism": "the two halves go to facing atoms of two dimer rows", "bonds_to_form": ["Ge145–Ge11", "Si146–Ge10"], "bonds_to_break": ["Ge145–Si146"]}, "outcome": "One saddle was found on the path.", "values": [{"quantity": "barrier", "definition": "The energy of the saddle less that of the adsorbed complex. The path itself starts 0.25 eV above the latter, and no barrier between those two was calculated.", "eV": {"r²SCAN+rVV10": 0.55, "HSE06-D3(BJ)": 0.54, "rev-vdW-DF2": 0.59, "RPBE": 0.74}, "agreement": "The slab's 3 methods with dispersion span 0.05 eV, or 9% of r²SCAN+rVV10's value.", "zero_point_term_to_add_eV": {"r²SCAN+rVV10": 0.0}}, {"quantity": "saddle's energy from the gas", "definition": "The energy of the saddle less that of the reactants apart. It's negative where the saddle lies below the gas's level.", "eV": {"r²SCAN+rVV10": -0.06, "HSE06-D3(BJ)": -0.24, "rev-vdW-DF2": 0.08, "RPBE": 0.93}, "agreement": "The slab's 3 methods with dispersion disagree on the sign, and span 0.32 eV. RPBE, without dispersion, has the opposite sign to r²SCAN+rVV10.", "zero_point_term_to_add_eV": {"r²SCAN+rVV10": 0.01}}, {"quantity": "reverse barrier", "definition": "The energy of the saddle less that of the path's end.", "eV": {"r²SCAN+rVV10": 1.49, "HSE06-D3(BJ)": 1.43, "rev-vdW-DF2": 1.31, "RPBE": 1.54}, "agreement": "The slab's 3 methods with dispersion span 0.18 eV, or 12% of r²SCAN+rVV10's value.", "zero_point_term_to_add_eV": {"r²SCAN+rVV10": -0.02}}, {"quantity": "largest rise", "definition": "Each method's own largest rise from one state to a later one, between the reactants and the products, among the states that it calculated. In r²SCAN+rVV10 it's from the adsorbed complex to the saddle.", "eV": {"r²SCAN+rVV10": 0.55, "HSE06-D3(BJ)": 0.54, "rev-vdW-DF2": 0.59, "RPBE": 0.93}, "agreement": "The slab's 3 methods with dispersion span 0.05 eV, or 9% of r²SCAN+rVV10's value.", "zero_point_term_to_add_eV": {"r²SCAN+rVV10": 0.0}}, {"quantity": "adsorption energy", "definition": "The energy of the adsorbed complex less that of the reactants apart. It's negative where the gas binds, before it reacts. Only places near the reacting sites were searched.", "eV": {"r²SCAN+rVV10": -0.61, "HSE06-D3(BJ)": -0.78, "rev-vdW-DF2": -0.51, "RPBE": 0.2}, "agreement": "The slab's 3 methods with dispersion agree on the sign, and span 0.27 eV, or 44% of r²SCAN+rVV10's value. RPBE, without dispersion, has the opposite sign to r²SCAN+rVV10.", "zero_point_term_to_add_eV": {"r²SCAN+rVV10": 0.01}}, {"quantity": "reaction energy", "definition": "The energy of the path's end less that of the reactants apart. It's negative where the step releases energy. The product is the minimum in which this path ends, and may not be the lowest.", "eV": {"r²SCAN+rVV10": -1.55, "HSE06-D3(BJ)": -1.67, "rev-vdW-DF2": -1.24, "RPBE": -0.61}, "agreement": "The slab's 3 methods with dispersion agree on the sign, and span 0.43 eV, or 28% of r²SCAN+rVV10's value. RPBE, without dispersion, has the same sign as r²SCAN+rVV10.", "zero_point_term_to_add_eV": {"r²SCAN+rVV10": 0.03}}, {"quantity": "reaction energy to the lowest product found", "definition": "The same equation's energy, to the lowest product of a separate search over sites and conformers, which a learned potential proposed and DFT relaxed. No path to that product was calculated. This case's series take this value. Its route or site, before it relaxed: the two halves go to the two atoms of one dimer. In it Ge11 is bonded to Si146, Ge27, Ge23 and Ge12; Ge12 is bonded to Ge145, Ge28, Ge24 and Ge11; Ge145 is bonded to H150, H152, H151 and Ge12; Si146 is bonded to H148, H149, H147 and Ge11.", "eV": {"r²SCAN+rVV10": -1.96, "HSE06-D3(BJ)": -2.13, "rev-vdW-DF2": -1.61, "RPBE": -1.04}, "agreement": "The slab's 3 methods with dispersion agree on the sign, and span 0.52 eV, or 27% of r²SCAN+rVV10's value. RPBE, without dispersion, has the same sign as r²SCAN+rVV10."}], "rate_constants": {"about": "log₁₀ of rates in s⁻¹ over one saddle at one site, by harmonic transition-state theory. Each takes its method's energies, and r²SCAN+rVV10's quantum vibrations of the atoms that the zero-point terms cover, with those under 50 cm⁻¹ raised to that. The spread is that of the methods with dispersion. It isn't the whole error, since tunnelling, other paths, anharmonic motion and the other atoms' entropy are left out. None is given where a barrier is too low for the theory, or from a molecule that the method binds by under 3kT. They haven't been checked against measurements, and aren't rates of growth or etching.", "tables": [{"of": "From the gas over the saddle. It's for a free site and an ideal gas at 1 Torr, and holds while adsorbed molecules mostly desorb again. None is given where they would mostly fill the site.", "rates": [{"celsius": 300, "log10_per_second": {"r²SCAN+rVV10": 1.1, "HSE06-D3(BJ)": 2.6, "rev-vdW-DF2": -0.1, "RPBE": -7.7}, "spread_in_decades": 2.7}, {"celsius": 400, "log10_per_second": {"r²SCAN+rVV10": 1.1, "HSE06-D3(BJ)": 2.5, "rev-vdW-DF2": 0.1, "RPBE": -6.3}, "spread_in_decades": 2.4}, {"celsius": 500, "log10_per_second": {"r²SCAN+rVV10": 1.2, "HSE06-D3(BJ)": 2.3, "rev-vdW-DF2": 0.3, "RPBE": -5.3}, "spread_in_decades": 2.0}]}, {"of": "From the adsorbed complex over the saddle. The molecule can desorb instead, so this doesn't rank gases by how readily they react.", "rates": [{"celsius": 300, "log10_per_second": {"r²SCAN+rVV10": 7.4, "HSE06-D3(BJ)": 7.4, "rev-vdW-DF2": 7.0, "RPBE": null}, "spread_in_decades": 0.4}, {"celsius": 400, "log10_per_second": {"r²SCAN+rVV10": 8.1, "HSE06-D3(BJ)": 8.1, "rev-vdW-DF2": 7.8, "RPBE": null}, "spread_in_decades": 0.3}, {"celsius": 500, "log10_per_second": {"r²SCAN+rVV10": 8.6, "HSE06-D3(BJ)": 8.7, "rev-vdW-DF2": 8.4, "RPBE": null}, "spread_in_decades": 0.3}]}, {"of": "Backwards from the path's end over the saddle.", "rates": [{"celsius": 300, "log10_per_second": {"r²SCAN+rVV10": -0.6, "HSE06-D3(BJ)": -0.1, "rev-vdW-DF2": 1.0, "RPBE": -1.0}, "spread_in_decades": 1.6}, {"celsius": 400, "log10_per_second": {"r²SCAN+rVV10": 1.4, "HSE06-D3(BJ)": 1.8, "rev-vdW-DF2": 2.7, "RPBE": 1.0}, "spread_in_decades": 1.3}, {"celsius": 500, "log10_per_second": {"r²SCAN+rVV10": 2.8, "HSE06-D3(BJ)": 3.1, "rev-vdW-DF2": 3.9, "RPBE": 2.5}, "spread_in_decades": 1.1}]}]}, "states": {"about": "All of these are r²SCAN+rVV10's, unless a key names another method. An atom's number is its place in the cell, and a bonded neighbour is any atom within about 1.3 times the sum of the covalent radii, which at a saddle can be a mere contact. Energies count from the surface before the step, with any arriving gas far away. An imaginary wavenumber is from DFT's curvature along a direction that the optimiser's model gave, so its size is a lower limit. Stiff vibrations are the harmonic ones above 1300 cm⁻¹, of the atoms around the reacting bonds alone. Bader's charges are left out where their basins were doubtful, and on a slab with covalent bonds between like atoms, where their signs can mislead. Löwdin's are on another scale, and are too positive by the electrons that their orbitals miss, as their mean shows. A slab's gap and edges are those of the whole thin slab at its k-points, surface states and underside included, so they aren't the material's own. Those points omit Γ, so they can overstate even the slab's gap, and serve only to compare states. Where a molecule has no bound empty level, its LUMO is a state of its box. The dipole is the whole cell's, and is positive where its positive end is on top.", "in_order": [{"state": "the surface before the step", "is": "a minimum", "bonded_neighbours_Å": {"Ge10": "Ge22 2.53, Ge9 2.53, Ge26 2.53", "Ge11": "Ge27 2.44, Ge23 2.44, Ge12 2.53"}, "loewdin_charges_e": {"Ge10": -0.09, "Ge11": 0.2, "mean of all atoms": 0.03}, "gap_eV": {"r²SCAN+rVV10": 0.72, "HSE06-D3(BJ)": 1.07}, "band_edges_from_the_vacuum_eV": {"r²SCAN+rVV10": {"highest_filled": -5.14, "lowest_empty": -4.41}, "HSE06-D3(BJ)": {"highest_filled": -5.23, "lowest_empty": -4.15}}, "dipole_e_Å": -0.1}, {"state": "the arriving gas", "is": "a molecule of GeSiH₆", "lengths_Å": {"Ge145–Si146": 2.36}, "stiff_vibrations_per_cm": [2136, 2145, 2146, 2218, 2227, 2227], "bonded_neighbours_Å": {"Ge145": "H150 1.52, H151 1.52, H152 1.52, Si146 2.36", "Si146": "H149 1.48, H147 1.48, H148 1.48, Ge145 2.36"}, "loewdin_charges_e": {"Ge145": 0.24, "Si146": 0.43, "mean of all atoms": 0.05}, "homo_lumo_gap_eV": {"r²SCAN+rVV10": 7.11, "HSE06-D3(BJ)": 7.27}}, {"state": "the adsorbed complex", "is": "a minimum off the path, the lowest that was found with the gas whole, which may lie at another site", "energy_eV": -0.61, "lengths_Å": {"Ge145–Si146": 2.37, "H151–Ge11": 1.9, "Ge145–Ge11": 3.26}, "stiff_vibrations_per_cm": [1738, 2130, 2155, 2216, 2231, 2237], "bonded_neighbours_Å": {"Ge11": "H151 1.90, Ge27 2.46, Ge23 2.46, Ge12 2.57", "Ge145": "H152 1.52, H150 1.53, H151 1.60, Si146 2.37", "Si146": "H148 1.48, H147 1.48, H149 1.48, Ge145 2.37", "H151": "Ge145 1.60, Ge11 1.90"}, "loewdin_charges_e": {"Ge11": 0.17, "Ge145": 0.33, "Si146": 0.43, "H151": -0.05, "mean of all atoms": 0.03}, "gap_eV": {"r²SCAN+rVV10": 0.73, "HSE06-D3(BJ)": 1.08}, "dipole_e_Å": 0.21, "other_bonds_since_the_reactants": "Ge11–H151 formed"}, {"state": "the path's start", "is": "a minimum", "energy_eV": -0.36, "lengths_Å": {"Ge145–Ge11": 3.73, "Si146–Ge10": 3.57, "Ge145–Si146": 2.37}}, {"state": "the saddle", "is": "a saddle", "energy_eV": -0.06, "lengths_Å": {"Ge145–Ge11": 2.68, "Si146–Ge10": 2.9, "Ge145–Si146": 2.65}, "angles_deg": {"Si146–Ge145–Ge11": 72, "Ge145–Si146–Ge10": 175}, "imaginary_wavenumber_per_cm": 142, "stiff_vibrations_per_cm": [2035, 2115, 2141, 2222, 2274, 2282], "bonded_neighbours_Å": {"Ge10": "Ge22 2.50, Ge26 2.50, Ge9 2.53, Si146 2.90", "Ge11": "Ge23 2.47, Ge27 2.47, Ge12 2.63, Ge145 2.68", "Ge145": "H150 1.53, H152 1.53, H151 1.54, Si146 2.65, Ge11 2.68", "Si146": "H149 1.47, H148 1.48, H147 1.48, Ge145 2.65, Ge10 2.90"}, "loewdin_charges_e": {"Ge10": -0.11, "Ge11": 0.09, "Ge145": 0.21, "Si146": 0.49, "mean of all atoms": 0.03}, "gap_eV": {"r²SCAN+rVV10": 0.68, "HSE06-D3(BJ)": 1.02}, "dipole_e_Å": 0.1}, {"state": "the path's end", "is": "a minimum", "energy_eV": -1.55, "lengths_Å": {"Ge145–Ge11": 2.42, "Si146–Ge10": 2.39, "Ge145–Si146": 4.16}, "stiff_vibrations_per_cm": [2070, 2114, 2125, 2195, 2223, 2236], "bonded_neighbours_Å": {"Ge10": "Si146 2.39, Ge26 2.46, Ge22 2.46, Ge9 2.50", "Ge11": "Ge145 2.42, Ge23 2.46, Ge27 2.47, Ge12 2.59", "Ge145": "H152 1.53, H150 1.53, H151 1.54, Ge11 2.42", "Si146": "H149 1.48, H147 1.48, H148 1.49, Ge10 2.39"}, "loewdin_charges_e": {"Ge10": -0.02, "Ge11": -0.01, "Ge145": 0.26, "Si146": 0.45, "mean of all atoms": 0.03}, "gap_eV": {"r²SCAN+rVV10": 0.52, "HSE06-D3(BJ)": 0.85}, "dipole_e_Å": -0.09}]}, "structures": {"about": "Positions in Å of the reacting groups and the atoms that hold them, with the vacuum along +z. The slab is periodic in its plane, so two bonded atoms may be printed a cell apart. The minima and saddles are r²SCAN+rVV10's.", "the path's start": "Ge9 0.95 8.00 14.89; Ge10 3.33 8.00 15.73; Ge11 9.00 8.00 14.92; Ge12 11.40 8.00 15.75; Ge22 3.91 6.13 14.14; Ge23 8.10 5.88 14.12; Ge26 3.91 9.87 14.14; Ge27 8.09 10.12 14.12; Ge145 8.49 7.96 18.61; Si146 6.31 7.96 17.70; H147 5.59 6.74 18.13; H148 5.59 9.17 18.18; H149 6.37 7.99 16.21; H150 9.27 9.20 18.20; H151 8.41 7.94 20.14; H152 9.28 6.72 18.17", "the saddle": "Ge9 0.94 8.00 14.93; Ge10 3.38 8.00 15.60; Ge11 8.84 8.00 15.18; Ge12 11.39 8.00 15.79; Ge22 3.91 6.09 14.06; Ge23 8.12 5.88 14.12; Ge26 3.91 9.91 14.07; Ge27 8.11 10.12 14.12; Ge145 8.45 7.98 17.83; Si146 6.09 7.99 16.65; H147 5.77 6.70 17.29; H148 5.77 9.26 17.33; H149 6.07 8.02 15.18; H150 9.28 9.25 18.05; H151 7.42 7.96 18.98; H152 9.29 6.72 18.02", "the path's end": "Ge9 0.77 7.99 14.86; Ge10 3.22 8.01 15.32; Ge11 8.80 7.99 15.35; Ge12 11.35 8.00 15.81; Ge22 3.96 6.01 14.08; Ge23 8.16 5.95 14.13; Ge26 3.95 9.99 14.05; Ge27 8.14 10.04 14.16; Ge145 7.55 7.84 17.42; Si146 3.41 8.14 17.69; H147 3.75 6.82 18.27; H148 2.08 8.57 18.19; H149 4.42 9.16 18.09; H150 7.32 9.20 18.08; H151 6.17 7.24 17.09; H152 8.21 6.91 18.44"}, "run_times": ["relaxations with the learned potential PET-MAD and D3(BJ) (144 atoms): 27 s on 8 vCPUs (AMD EPYC).", "r²SCAN+rVV10 relaxation in our DFT code, with the learned potential PET-MAD choosing the steps, 10 runs (144 to 154 atoms): 70 to 1,710 s each on 16 vCPUs (AMD EPYC, Intel Xeon).", "r²SCAN+rVV10 single point in our DFT code, with a search for lower electronic states, 12 runs (144 to 152 atoms): 153 to 1,427 s each on 16 vCPUs (AMD EPYC, Intel Xeon, Intel Xeon 6975P-C).", "search for the step's paths with the learned potential PET-MAD and D3(BJ) (152 atoms): 4,324 s on 16 vCPUs (AMD EPYC).", "r²SCAN+rVV10 relaxation of a molecule in our DFT code, with the learned potential PET-MAD choosing the steps (8 atoms): 19 s on 8 vCPUs (AMD EPYC).", "r²SCAN+rVV10 single point of a molecule in our DFT code, with a search for lower electronic states (8 atoms): 21 s on 8 vCPUs (AMD EPYC).", "r²SCAN+rVV10 search for saddles and their ends in our DFT code, with the learned potential PET-MAD choosing the steps (152 atoms): 3,645 s on 16 vCPUs (Intel Xeon).", "rev-vdW-DF2 single point of a molecule in our DFT code, with a search for lower electronic states (8 atoms): 23 s on 8 vCPUs (Intel Xeon).", "RPBE single point of a molecule in our DFT code, with a search for lower electronic states (8 atoms): 13 s on 8 vCPUs (Intel Xeon).", "HSE06-D3(BJ) single point of a molecule in our DFT code, with a search for lower electronic states (8 atoms): 26 s on 8 vCPUs (Intel Xeon).", "rev-vdW-DF2 single point in our DFT code, with a search for lower electronic states, 2 runs (144 to 152 atoms): 159 to 383 s each on 16 vCPUs (AMD EPYC, AMD EPYC 9755).", "RPBE single point in our DFT code, with a search for lower electronic states, 2 runs (144 to 152 atoms): 130 to 744 s each on 16 vCPUs (AMD EPYC, Intel Xeon).", "HSE06-D3(BJ) single point in our DFT code, with a search for lower electronic states (144 atoms): 44 s on one H200.", "rev-vdW-DF2 single points on 3 structures in our DFT code, with a search for lower electronic states (152 atoms): 523 s on 16 vCPUs (AMD EPYC).", "RPBE single points on 3 structures in our DFT code, with a search for lower electronic states (152 atoms): 952 s on 16 vCPUs (AMD EPYC 9755).", "HSE06-D3(BJ) single points on 3 structures in our DFT code, with a search for lower electronic states (152 atoms): 122 s on one H100.", "r²SCAN+rVV10 force constants by finite differences in our DFT code, 4 runs (144 to 152 atoms): 1,836 to 4,294 s each on 16 vCPUs (AMD EPYC, Intel Xeon, Intel Xeon 6975P-C).", "r²SCAN+rVV10 force constants by finite differences in our DFT code (8 atoms): 204 s on 8 vCPUs (Intel Xeon).", "search for the lowest product with the learned potential PET-MAD and D3(BJ) (152 atoms): 434 s on 16 vCPUs (Intel Xeon).", "HSE06-D3(BJ) single point in our DFT code, with a search for lower electronic states (152 atoms): 39 s on one H100."]}